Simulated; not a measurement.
{"formula": "MnCo3N", "space_group": "Pm-3m", "property": "relaxed structure and formation energy", "method": {"name": "r²SCAN", "program": "dft", "known_error": "On magnetic metals in our tests, it missed measured formation enthalpies by 0.08 eV per atom and volumes by 2% on average. Its competing phases and elements may have used any of our builds. Put on one zero, their energies agreed within 0.13 meV per atom in nine of ten, but about one magnetic run in fifty ended in another state."}, "notes": ["A learned potential took the relaxation's first steps, and DFT finished it. No distortion of lower symmetry was looked for, except any that an order of spins or orbitals brings, so the crystal may be unstable against one.", "The hull is built from a list of measured and predicted phases of these elements, in the same method. Most of those were relaxed by a learned potential and then loosely by DFT, which in a few left the potential's cell as it was.", "In our tests the cohesive energies of 22 transition metals missed by 0.4 eV per atom on average, and a compound carries its elements' errors in proportion.", "The states at the Fermi level are averaged over about 0.1 eV.", "Our list of phases has no other structure of this formula, so none was compared.", "r²SCAN can give a metal moments that are too large, or that the real one lacks, and can choose the wrong order.", "r²SCAN puts the magnetic metals Cr, Fe and Co too low in energy beside many of their compounds, so this crystal's energy above the hull may be too high."], "structure": {"cell": {"a": 3.746}, "sites": [["Mn", "1a", 0, 0, 0], ["Co", "3c", 0, 0.5, 0.5], ["N", "1b", 0.5, 0.5, 0.5]], "relaxed_in": "r²SCAN", "before_relaxation": {"source": "a calculated one from the Alexandria database", "space_group": "Pm-3m", "cell": {"a": 3.763}, "sites": [["Mn", "1a", 0, 0, 0], ["Co", "3c", 0, 0.5, 0.5], ["N", "1b", 0.5, 0.5, 0.5]]}}, "values": {"formation_energy_eV_per_atom": -0.149, "energy_above_hull_meV_per_atom": 86, "cohesive_energy_eV_per_atom": 4.59, "band_gap_eV": 0.0, "states_at_fermi_level_per_eV_per_atom": 0.22, "unenhanced_sommerfeld_coefficient_mJ_per_K2_per_mol_of_atoms": 0.51, "density_g_per_cm3": 7.76, "volume_Å3_per_atom": 10.51, "magnetic_order": "ferromagnetic", "kind_of_order_is_decided_in_this_method": true, "net_moment_μB_per_formula_unit": 8.43, "dimensions_of_bonding": 3, "is_polar": false, "nearest_neighbours_Å": {"Co–N": 1.87, "Mn–Co": 2.65}, "neighbours": {"Mn": "12 Co at 2.65 Å [cuboctahedron]", "Co": "2 N at 1.87 Å (180° apart), 4 Mn at 2.65 Å and 8 Co at 2.65 Å", "N": "6 Co at 1.87 Å [NCo₆ octahedron]"}, "shortest_distances_of_other_pairs_Å": {"Mn–Mn": 3.75}, "lowest_mixture_of_other_formulas": [{"formula": "Co", "share_of_atoms": 0.6}, {"formula": "MnN", "space_group": "Fm-3m", "share_of_atoms": 0.4, "formation_energy_eV_per_atom": -0.587, "structure_is_from": "the Materials Project"}], "energy_above_that_mixture_meV_per_atom": 86}, "notes_on_the_results": {"notes": ["The formation energy is relative to antiferromagnetic δ-Mn (lower in r²SCAN than its usual form), ferromagnetic fcc Co (lower in r²SCAN than its usual form) and N₂ molecules.", "Its electrons could fill whole bands, but these overlap the next by at least 1.70 eV."]}, "run_times": {"relaxation_and_ground_state": ["The learned potential PET-OMat, first guess at the structure, which DFT may not use (5 atoms): 8 s on 4 vCPUs (AMD EPYC).", "r²SCAN single point, 12 runs (spin-polarised): from 6 s (5 atoms, 256 k-points) to 35 s (10 atoms, 432 k-points, light settings) on 4 vCPUs (AMD EPYC), summing to 2.9 min.", "r²SCAN single point (20 atoms, 256 k-points, spin-polarised, light settings): 8 s on 16 vCPUs (AMD EPYC).", "r²SCAN relaxation (5 atoms, 686 k-points, spin-polarised, 6 steps): 14 s on 4 vCPUs (AMD EPYC).", "r²SCAN relaxation, 2 runs (10 atoms, spin-polarised, 6 steps): 8 s (7×7×7 k-mesh) and 14 s (384 k-points) on 16 vCPUs (AMD EPYC).", "r²SCAN single point with band energies (5 atoms, 13×13×13 k-mesh, bands at 146 k-points, spin-polarised): 18 s on 4 vCPUs (AMD EPYC).", "Together these used 22 vCPU-minutes."]}}